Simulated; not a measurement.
{"kind": "the pinning of a ferroelectric domain wall by a point defect", "material": "AlN", "phase": "wurtzite (P6₃mc), whose non-polar parent has flat hexagonal layers. That phase is assumed, and needn't be the stable one, nor switch in practice", "condition": "on its own relaxed lattice", "wall": "180° wall on (10-10), the zigzag inversion boundary IDB*", "defect": "B in place of Al, neutral", "site": "at (0.333, 0.667, 0) of the non-polar parent's cell", "method": "Plane-wave PAW DFT at 0 K, with no applied field and no zero-point energy, in our DFT code, whose builds are named with the runs below. The main method is r²SCAN+rVV10, on whose forces the structures were relaxed. The periodic cell has 216 sites and two walls, and is 24 Å long. Its vectors are held at the clean cell's, midway through a step. The defect repeats every 9.3 Å along the wall, one to 93 Å², and every energy is for that area. One wall was put at 4 places, 2.7 Å apart. At each, the defect began on its own site, wherever the switching had carried that, and its diffusion wasn't searched. Deep in a domain the defect lies 7.2 Å or more from either wall. Each time DFT relaxed it, the learned potential PET-MAD then relaxed 11 shaken copies, and DFT tried the lowest other forms that it found, and those from the wall's other places, if any. A wall's stated distance leaves out any slide or lean of under a fifth of a step. At its lowest place, the host's moves and any empty site count from a clean cell whose wall lies only about there, which can shift them by 0.1 Å or more. A climbing elastic band joins each place to the next. It began on the clean wall's path, and on another too where PET-MAD found a lower one from other orders of the moving rows. The wall was held flat, so that all the rows of atoms in one plane reverse together, and PET-MAD proposed the band's steps. A wall that moves row by row meets lower barriers. The values in r²SCAN, PBEsol, LDA and HSE06 are single points on the main method's structures, stretched to each one's own lattice, which tend to agree better than separate relaxations would. Our DFT code's energies are on a shifted 2×2×1 k-mesh, at a cutoff of 540 eV (510 in HSE06). Its search for lower electronic states was on for each of those points, which were closed shells, without spin.", "numerical_checks": "For 55 cases in AlN, GaN and ZnO, a cell of 1.5 or 2 times the area, with longer columns, changed 54 bindings by 0.012 eV on average (7% of their mean size, and 0.15 eV at most, though some under 0.04 eV rose by half or more), and one by 0.22 eV, or 46% (GaN's N vacancy with a charge of +3, which took another form in the wider cell). But the barrier through the defect, less the clean wall's, fell in 46 of the 47 that have one, on average by about 100% of its mean size, and in nine enough to change its sign. For three defects in PbTiO₃, at 2.25 times the area, those two changes were 27% and 87%. For six at HfO₂'s Pbca wall, at twice the area, they were 7% and 104%, and for a charged vacancy the second changed sign. At another of HfO₂'s (010) walls three bindings fell by 8 to 38%, most for a charged vacancy that had held the wall partway through a step. So barriers, and such bindings, hold only for the cell that is named. Other walls of fluorites, and the niobates, hadn't been compared so. In 16 cases VASP's bindings on the same structures differed by 4% on average. Three times as many shaken copies changed none of 15 defects in AlN, HfO₂ and PbTiO₃ by over 1 meV, but shakes can miss a lower form altogether. Only fluorites can have had such starts, and the method says if they did. ", "series": ["The 180° wall on (10-10), the zigzag inversion boundary IDB*, in AlN, on its own relaxed lattice, with a defect at (0.333, 0.667, 0) of the non-polar parent's cell, in a supercell of 216 sites, changing the defect", "The 180° wall on (10-10), the zigzag inversion boundary IDB*, in AlN, with B in place of Al, neutral, at (0.333, 0.667, 0) of the non-polar parent's cell, changing the biaxial strain", "The 180° wall on (10-10), the zigzag inversion boundary IDB*, in AlN, with B in place of Al, neutral, at (0.333, 0.667, 0) of the non-polar parent's cell, changing the cell's width"], "lab_check": "No measured barrier or binding energy was found, nor any directly measured wall energy, so those are unchecked. The main method met five of six marks on walls' structure and gap, which were set beforehand. At GaN's (10-10) wall one domain's Ga layers lie 7.5 pm along c from the other's N layers, against a measured 8 ± 1 (7% less), and the wall expands by 4.7 pm, against 0 ± 4, which is the miss (1.7% of the planes' spacing; Labat et al., doi:10.1021/acsnano.5b03857). That plane is lower than (11-20), as is seen. The gap there is unchanged within 0.4%, where luminescence suggests a fall of 0.55% (arXiv:1607.04036). That met its mark only barely, so small changes of a gap shouldn't be trusted. In GaN with 31% Sc, the steps between facing columns are 2% larger for the metals, and 15% smaller for N, than those imaged in a film that its authors modelled at that share (arXiv:2312.08645).", "frame": "The wall lies in the xy plane, with the domain A above it and B below, and a step moves it upwards, so that B grows. From the non-polar parent, A's cations are shifted against its anions towards +x, and B's towards −x, and at a 90° wall both towards +z as well. A row is a line of atoms along x.", "meanings": "The binding energy is how far the lowest of the wall's places lies below the defect deep in the domain that it prefers. It's about zero or negative for a defect that repels the wall. The highest climb is the largest rise from any place to a later one as the wall passes, where steps beyond those calculated are taken to have the clean barrier.", "binding_energy_eV": {"r²SCAN+rVV10": 0.158, "r²SCAN": 0.164, "PBEsol": 0.14, "LDA": 0.137, "HSE06": 0.161}, "energy_deep_in_B_less_that_deep_in_A_eV": {"r²SCAN+rVV10": 0.0, "r²SCAN": 0.0, "PBEsol": 0.0, "LDA": 0.0, "HSE06": 0.0}, "clean_wall's_barrier_eV": {"r²SCAN+rVV10": 3.109, "r²SCAN": 3.11, "PBEsol": 2.868, "LDA": 2.976, "HSE06": 3.071}, "barrier_of_the_step_through_the_defect_upwards_and_downwards_eV": {"r²SCAN+rVV10": [2.921, 2.854], "r²SCAN": [2.916, 2.842], "PBEsol": [2.698, 2.656], "LDA": [2.803, 2.765], "HSE06": [2.887, 2.822]}, "highest_climb_to_pass_the_defect_upwards_and_downwards_eV": {"r²SCAN+rVV10": [3.267, 3.267], "r²SCAN": [3.274, 3.274], "PBEsol": [3.008, 3.008], "LDA": [3.113, 3.114], "HSE06": [3.231, 3.232]}, "agreement": "The methods agree on the sign of the defect's binding energy to the wall, and span 16% of the largest value. The methods agree on the sign of the barrier of the step through the defect, as the mean of its two directions, less the clean wall's, and span 17% of the largest value. The methods agree on the sign of the highest climb to pass the defect, in the harder direction, less the clean wall's barrier, and span 16% of the largest value.", "as_the_wall_passes": {"states": ["defect deep in A", "wall 3.6 Å below the defect", "top of band 1", "wall 0.9 Å below the defect", "top of band 2", "wall 1.8 Å above the defect", "top of band 3", "wall 4.5 Å above the defect", "defect deep in B"], "energies_eV": {"r²SCAN+rVV10": [0.0, 0.0, 2.989, -0.158, 2.763, -0.091, 3.093, -0.004, 0.0], "r²SCAN": [0.0, 0.001, 2.986, -0.164, 2.753, -0.09, 3.095, -0.004, 0.0], "PBEsol": [0.0, -0.002, 2.753, -0.14, 2.558, -0.098, 2.849, -0.003, 0.0], "LDA": [0.0, -0.002, 2.86, -0.137, 2.666, -0.1, 2.956, -0.004, 0.0], "HSE06": [0.0, 0.0, 2.946, -0.161, 2.726, -0.096, 3.053, -0.004, 0.0]}}, "in_r²SCAN+rVV10": {"clean_wall_energy_mJ_per_m2": 257, "single_domain": {"lattice_Å": {"a": 3.104, "c": 4.973}, "change_of_polarisation_as_the_wall_passes_by_Berry_phases_µC_per_cm2": 269.7}, "deep_in_A": {"B in place of Al": {"distances_to_the_nearest_counter_ions_Å": [1.66, 1.67, 1.69, 1.69, 3.15], "Bader_charge": 2.18}, "furthest_move_of_a_host_atom": "N, by 0.22 Å"}, "deep_in_B": {"B in place of Al": {"distances_to_the_nearest_counter_ions_Å": [1.66, 1.67, 1.69, 1.69, 3.15], "Bader_charge": 2.18}, "furthest_move_of_a_host_atom": "N, by 0.22 Å"}, "at_the_lowest_of_the_wall's_places": {"B in place of Al": {"distances_to_the_nearest_counter_ions_Å": [1.65, 1.67, 1.67, 1.68, 3.18], "Bader_charge": 2.19}, "furthest_move_of_a_host_atom": "N, by 0.23 Å"}}, "from_the_last_filled_level_to_the_first_empty_one_on_the_k-mesh_deep_in_A_deep_in_B_and_at_the_lowest_place_eV": {"r²SCAN+rVV10": [5.47, 5.47, 5.45], "HSE06": [6.23, 6.23, 6.21], "with_the_walls_and_no_defect": {"r²SCAN+rVV10": 5.5, "HSE06": 6.26}}, "structure_in_r²SCAN+rVV10": {"about": "The atoms within 3.9 Å of the defect at the lowest of the wall's places, in Å from it.", "atoms": ["B 0.000 0.000 0.000", "N 1.645 0.000 0.051", "N -0.590 1.371 0.751", "N -0.590 -1.371 0.751", "N -0.232 0.000 -1.660", "Al 1.672 0.000 -1.825", "Al 2.368 -1.544 0.858", "Al 2.368 1.545 0.858", "Al -0.062 1.509 2.608", "Al -0.062 -1.509 2.609", "Al -2.507 -1.504 0.810", "Al -2.507 1.504 0.810", "Al -0.086 3.061 -0.012", "Al -0.086 -3.062 -0.012", "Al -0.778 1.530 -2.665", "Al -0.779 -1.531 -2.665", "N -3.183 0.000 -0.021", "N 1.826 -1.548 2.660", "N 1.826 1.549 2.660", "N 1.827 3.104 -0.005", "N 1.828 -3.105 -0.005", "N -0.662 0.000 3.543", "N -0.192 3.107 -1.876", "N -0.192 -3.108 -1.876", "Al -3.258 0.000 -1.884", "N 2.293 1.536 -2.722", "N 2.293 -1.537 -2.722"]}, "run_times": ["r²SCAN+rVV10 relaxation of the unit cell in our DFT code, with starts or steps proposed by the learned potential PET-MAD, and its Berry phases (4 atoms): 26 s on 8 vCPUs (AMD EPYC).", "r²SCAN+rVV10 relaxations and elastic bands of a clean wall in our DFT code, with starts or steps proposed by the learned potential PET-MAD (36 atoms): 259 s on 8 vCPUs (AMD EPYC).", "r²SCAN+rVV10 single points in our DFT code, with a search for lower electronic states, 3 runs (36 to 216 atoms): 39 to 837 s each on 8 vCPUs (AMD EPYC).", "r²SCAN+rVV10 relaxations and elastic bands of the clean wall in the defect's cell, in our DFT code, with starts or steps proposed by the learned potential PET-MAD (216 atoms): 1,138 s on 16 vCPUs (AMD EPYC).", "r²SCAN+rVV10 relaxations of the defect with the wall at one place, in our DFT code, with starts or steps proposed by the learned potential PET-MAD, 6 runs (216 atoms): 108 to 169 s each on 8 vCPUs (AMD EPYC).", "r²SCAN+rVV10 relaxations in our DFT code, where the defect's forms at the wall's places differed, from each other's: 5 s on 8 vCPUs (AMD EPYC).", "r²SCAN+rVV10 elastic bands of one step of the wall, in our DFT code, with starts or steps proposed by the learned potential PET-MAD, 3 runs (216 atoms): 888 to 1,109 s each on 8 vCPUs (AMD EPYC).", "r²SCAN relaxation of the unit cell in our DFT code, with starts or steps proposed by the learned potential PET-MAD, and its Berry phases (4 atoms): 22 s on 8 vCPUs (AMD EPYC).", "r²SCAN single points in our DFT code, with a search for lower electronic states, 2 runs (216 atoms): 166 to 402 s each on 8 vCPUs (AMD EPYC).", "PBEsol relaxation of the unit cell in our DFT code, with starts or steps proposed by the learned potential PET-MAD, and its Berry phases (4 atoms): 20 s on 8 vCPUs (AMD EPYC).", "PBEsol single points in our DFT code, with a search for lower electronic states, 2 runs (216 atoms): 149 to 241 s each on 8 vCPUs (AMD EPYC).", "LDA relaxation of the unit cell in our DFT code, with starts or steps proposed by the learned potential PET-MAD, and its Berry phases (4 atoms): 17 s on 8 vCPUs (AMD EPYC).", "LDA single points in our DFT code, with a search for lower electronic states, 2 runs (216 atoms): 111 to 203 s each on 8 vCPUs (AMD EPYC).", "HSE06 relaxation of the unit cell in our DFT code, with starts or steps proposed by the learned potential PET-MAD (4 atoms): 19 s on 8 vCPUs (AMD EPYC).", "HSE06 single points in our DFT code, with a search for lower electronic states, 2 runs (216 atoms): 57 to 103 s each on one H200."]}